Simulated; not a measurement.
{"formula": "C22H18CdN8O8", "space_group": "P-1", "property": "band gap under pressure", "method": {"name": "r²SCAN+rVV10, from cells of slightly less and more volume with the shape and atoms relaxed, at 0 K", "program": "dft", "known_error": "In our tests of r²SCAN on nine mostly stiff crystals without moments, the gap's dE/d ln V was on average 1.0 eV from the measured one and its dE/dP 7 meV per GPa, though a soft crystal's error per GPa can be many times that."}, "notes": ["Its molecules, chains or layers are only weakly bound to one another, so the modulus, and any slope per GPa, is rough.", "The remaining notes are on the crystal's structure and ground state.", "The gap in r²SCAN+rVV10 is typically 20 to 30% too narrow, by our tests."], "caution": "The crystal's structure or ground state is in some doubt; see the notes after the results.", "values": {"gap_slope_with_pressure_meV_per_GPa": -104, "gap_slope_with_log_volume_eV": 1.74, "least_direct_gap_slope_with_log_volume_eV": 1.89, "hydrostatic_bulk_modulus_GPa": 16.7}, "structure": {"cell": {"a": 7.555, "b": 7.877, "c": 9.797, "alpha": 91.28, "beta": 95.74, "gamma": 109.3}, "sites": [["Cd", "1a", 0, 0, 0], ["C", "2i", 0.0184, 0.3409, 0.2117], ["C", "2i", 0.081, 0.4586, 0.3275], ["C", "2i", 0.1173, 0.1247, 0.3197], ["C", "2i", 0.1692, 0.4073, 0.4417], ["C", "2i", 0.1866, 0.2359, 0.4398], ["C", "2i", 0.2983, 0.8239, 0.1276], ["C", "2i", 0.3102, 0.0315, 0.5777], ["C", "2i", 0.4312, 0.8093, 0.2303], ["C", "2i", 0.4284, 0.1329, 0.1385], ["C", "2i", 0.4371, 0.8697, 0.7556], ["C", "2i", 0.4368, 0.0338, 0.7062], ["O", "2i", 0.1376, 0.2186, 0.8454], ["O", "2i", 0.2667, 0.4571, 0.9849], ["O", "2i", 0.2504, 0.8971, 0.4984], ["O", "2i", 0.3368, 0.4578, 0.7754], ["N", "2i", 0.0387, 0.1787, 0.2079], ["N", "2i", 0.2485, 0.3801, 0.8705], ["N", "2i", 0.2772, 0.1892, 0.5562], ["N", "2i", 0.2937, 0.982, 0.0832], ["H", "2i", 0.0484, 0.6224, 0.8806], ["H", "2i", 0.0645, 0.5902, 0.3279], ["H", "2i", 0.1265, -0.009, 0.314], ["H", "2i", 0.1884, 0.7041, 0.0818], ["H", "2i", 0.2238, 0.4983, 0.5323], ["H", "2i", 0.3092, 0.2815, 0.6382], ["H", "2i", 0.3374, 0.7446, 0.7093], ["H", "2i", 0.4225, 0.6769, 0.2628], ["H", "2i", 0.4238, 0.2598, 0.1007]], "relaxed_in": "r²SCAN+rVV10", "starting_structure": "a measured one from the Crystallography Open Database"}, "ground_state": {"method": "r²SCAN+rVV10", "program": "dft", "energy_above_hull_meV_per_atom": 347, "band_gap_eV": 2.93, "magnetic_order": "none"}, "notes_on_the_results": {"notes": ["With 2% less and more volume (steps of 0.02 in ln V), and the shape and atoms relaxed, the pressure changes by +0.36 and −0.30 GPa, which is a bulk modulus of 16.7 GPa. Each 1% of volume changes a by 0.55%, b by 0.28% and c by 0.26%, and the angles too.", "The r²SCAN+rVV10 gap changes by −39 meV when squeezed and by +30 meV when stretched, so dE/d ln V is 1.74 eV and dE/dP is −104.3 meV per GPa.", "The least direct gap changes by −40 meV when squeezed and by +35 meV when stretched, so its dE/d ln V is 1.89 eV and its dE/dP is −113.3 meV per GPa.", "The remaining notes are on the crystal's structure and ground state.", "The crystal's relaxation moved far from the starting structure.", "Its volume ends 6% smaller than in the measured structure from which it began. The calculation leaves out thermal and zero-point expansion."]}, "run_times": {"this_property": ["r²SCAN+rVV10 relaxation in a fixed cell, 9 runs (57 atoms, 80 k-points): from 24 s (1 step) to 2.0 min (10 steps) on 16 vCPUs (AMD EPYC), summing to 12 min.", "r²SCAN+rVV10 single point with band energies, 3 runs (57 atoms, 18 k-points): from 15 s (bands at 38 k-points) to 21 s (bands at 54 k-points) on 16 vCPUs (AMD EPYC), summing to 54 s.", "Together these used 3.4 vCPU-hours."]}}